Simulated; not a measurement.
{"series": "Ions by the loss of I from RhI(CO)ₙ, in the gas", "what_changes": "the number of CO ligands, n", "about": "These values are gathered from the members' own records, and the series may have further members that aren't given here. A pair of members is compared in the methods that have both. The methods disagree on it if two put it in opposite orders, each by more than any stated margin, and it's otherwise too close to tell if one is within that margin. Signs are counted likewise. A percentage is null where the mean size is within the margin. Agreement between methods doesn't show that they're right.", "quantities": [{"quantity": "the threshold at 0 K of dissociative attachment, with the electron on what is lost, in eV", "methods_and_checks": ["A threshold is the least energy that an electron has to bring for the parts at rest, with no barrier or resonance calculated, and a negative one means that the step gives out energy. Single points in PySCF, in a triple-zeta basis with diffuse functions (quadruple zeta for CCSD(T)), on ωB97X-D3(BJ) structures, with a shared spin–orbit shift and, unless the value is vertical, zero-point energy. A member may never have been made. Each ion has the lowest form that any start reached. Other isomers weren't searched for, and may lie lower. Thresholds of attachment aren't checked against measurements."], "members": [{"member": "e⁻ + RhI → Rh + I⁻", "note": "The doublet of Rh lies too close to its quartet to be sure of its spin. One determinant may give only part of the spin–orbit lowering of the free Rh, so thresholds that produce it may be too high.", "ωB97M-V": -0.19, "PBE0-D3(BJ)": -0.3, "r²SCAN-D4": -0.32, "B2GP-PLYP-D3(BJ)": -0.27, "CCSD(T)": -0.36}, {"member": "e⁻ + RhI(CO)2 → Rh(CO)2 + I⁻", "ωB97M-V": -0.39, "PBE0-D3(BJ)": -0.3, "r²SCAN-D4": -0.25, "B2GP-PLYP-D3(BJ)": -0.24, "CCSD(T)": -0.25}, {"member": "e⁻ + RhI(CO)3 → Rh(CO)3 + I⁻", "ωB97M-V": -0.25, "PBE0-D3(BJ)": -0.24, "r²SCAN-D4": -0.3, "B2GP-PLYP-D3(BJ)": -0.16, "CCSD(T)": -0.18}], "agreement": {"margin": 0.05, "all methods": {"on_each_member's_sign": {"agree": 3, "disagree": 0}, "on_each_pair's_order": {"agree": 0, "disagree": 2, "too_close_to_tell": 1}}, "PBE0-D3(BJ) against ωB97M-V": {"on_each_member's_sign": {"agree": 3, "disagree": 0}, "on_each_pair's_order": {"agree": 1, "disagree": 1, "too_close_to_tell": 1}, "mean_difference": -0.00333, "mean_absolute_difference_as_percent_of_the_mean_size": 25.3, "mean_absolute_difference_in_changes_between_members_as_percent_of_their_mean_size": 100.0}, "r²SCAN-D4 against ωB97M-V": {"on_each_member's_sign": {"agree": 3, "disagree": 0}, "on_each_pair's_order": {"agree": 0, "disagree": 1, "too_close_to_tell": 2}, "mean_difference": -0.0133, "mean_absolute_difference_as_percent_of_the_mean_size": 38.6, "mean_absolute_difference_in_changes_between_members_as_percent_of_their_mean_size": 135.0}, "B2GP-PLYP-D3(BJ) against ωB97M-V": {"on_each_member's_sign": {"agree": 3, "disagree": 0}, "on_each_pair's_order": {"agree": 1, "disagree": 1, "too_close_to_tell": 1}, "mean_difference": 0.0533, "mean_absolute_difference_as_percent_of_the_mean_size": 38.6, "mean_absolute_difference_in_changes_between_members_as_percent_of_their_mean_size": 115.0}, "CCSD(T) against ωB97M-V": {"on_each_member's_sign": {"agree": 3, "disagree": 0}, "on_each_pair's_order": {"agree": 1, "disagree": 2}, "mean_difference": 0.0133, "mean_absolute_difference_as_percent_of_the_mean_size": 45.8, "mean_absolute_difference_in_changes_between_members_as_percent_of_their_mean_size": 155.0}}}, {"quantity": "the threshold at 0 K of dissociative ionisation, in eV", "methods_and_checks": ["A threshold is the least energy that an electron has to bring for the parts at rest, with no barrier or resonance calculated, and a negative one means that the step gives out energy. Single points in PySCF, in a triple-zeta basis with diffuse functions (quadruple zeta for CCSD(T)), on ωB97X-D3(BJ) structures, with a shared spin–orbit shift and, unless the value is vertical, zero-point energy. A member may never have been made. Each ion has the lowest form that any start reached. Other isomers weren't searched for, and may lie lower. The check that follows covers only the members that are marked as within it. On 16 measured thresholds of dissociative ionisation (of halomethanes, three hydrides and three carbonyls), ωB97M-V is off by a mean of 0.25 eV (2.1%), which passes the limit of 3% that was set beforehand, as do its trends."], "members": [{"member": "e⁻ + RhI → Rh⁺ + I + 2 e⁻", "note": "The spin–orbit shift, which is only rough for a transition metal's ions, is 0.28 eV for this value. One determinant may give only part of the spin–orbit lowering of the free Rh⁺, so thresholds that produce it may be too high.", "ωB97M-V": 9.85, "PBE0-D3(BJ)": 10.19, "r²SCAN-D4": 10.39, "B2GP-PLYP-D3(BJ)": 10.04, "CCSD(T)": 10.01}, {"member": "e⁻ + RhI(CO)2 → Rh(CO)2⁺ + I + 2 e⁻", "note": "The methods disagree on the spin of Rh(CO)2⁺: the triplet is lower in ωB97M-V, by up to 0.08 eV. The relaxed Rh(CO)2⁺ is taken as the singlet in every method.", "ωB97M-V": 10.19, "PBE0-D3(BJ)": 10.52, "r²SCAN-D4": 10.76, "B2GP-PLYP-D3(BJ)": 10.66, "CCSD(T)": 10.48}, {"member": "e⁻ + RhI(CO)3 → Rh(CO)3⁺ + I + 2 e⁻", "ωB97M-V": 9.94, "PBE0-D3(BJ)": 10.24, "r²SCAN-D4": 10.42, "B2GP-PLYP-D3(BJ)": 10.37, "CCSD(T)": 10.16}], "agreement": {"margin": 0.05, "all methods": {"on_each_member's_sign": {"agree": 3, "disagree": 0}, "on_each_pair's_order": {"agree": 2, "disagree": 0, "too_close_to_tell": 1}}, "PBE0-D3(BJ) against ωB97M-V": {"on_each_member's_sign": {"agree": 3, "disagree": 0}, "on_each_pair's_order": {"agree": 2, "disagree": 0, "too_close_to_tell": 1}, "mean_difference": 0.323, "mean_absolute_difference_as_percent_of_the_mean_size": 3.2, "mean_absolute_difference_in_changes_between_members_as_percent_of_their_mean_size": 11.8}, "r²SCAN-D4 against ωB97M-V": {"on_each_member's_sign": {"agree": 3, "disagree": 0}, "on_each_pair's_order": {"agree": 2, "disagree": 0, "too_close_to_tell": 1}, "mean_difference": 0.53, "mean_absolute_difference_as_percent_of_the_mean_size": 5.3, "mean_absolute_difference_in_changes_between_members_as_percent_of_their_mean_size": 26.5}, "B2GP-PLYP-D3(BJ) against ωB97M-V": {"on_each_member's_sign": {"agree": 3, "disagree": 0}, "on_each_pair's_order": {"agree": 3, "disagree": 0}, "mean_difference": 0.363, "mean_absolute_difference_as_percent_of_the_mean_size": 3.6, "mean_absolute_difference_in_changes_between_members_as_percent_of_their_mean_size": 82.4}, "CCSD(T) against ωB97M-V": {"on_each_member's_sign": {"agree": 3, "disagree": 0}, "on_each_pair's_order": {"agree": 3, "disagree": 0}, "mean_difference": 0.223, "mean_absolute_difference_as_percent_of_the_mean_size": 2.2, "mean_absolute_difference_in_changes_between_members_as_percent_of_their_mean_size": 38.2}}}, {"quantity": "the threshold at 0 K of dissociative attachment, with the electron on what remains, in eV", "methods_and_checks": ["A threshold is the least energy that an electron has to bring for the parts at rest, with no barrier or resonance calculated, and a negative one means that the step gives out energy. Single points in PySCF, in a triple-zeta basis with diffuse functions (quadruple zeta for CCSD(T)), on ωB97X-D3(BJ) structures, with a shared spin–orbit shift and, unless the value is vertical, zero-point energy. A member may never have been made. Each ion has the lowest form that any start reached. Other isomers weren't searched for, and may lie lower. Thresholds of attachment aren't checked against measurements."], "members": [{"member": "e⁻ + RhI → Rh⁻ + I", "note": "The spin–orbit shift, which is only rough for a transition metal's ions, is 0.28 eV for this value. One determinant may give only part of the spin–orbit lowering of the free Rh⁻, so thresholds that produce it may be too high.", "ωB97M-V": 1.74, "PBE0-D3(BJ)": 1.75, "r²SCAN-D4": 1.67, "B2GP-PLYP-D3(BJ)": 1.67, "CCSD(T)": 1.44}, {"member": "e⁻ + RhI(CO)2 → Rh(CO)2⁻ + I", "ωB97M-V": 0.72, "PBE0-D3(BJ)": 0.65, "r²SCAN-D4": 0.53, "B2GP-PLYP-D3(BJ)": 0.15, "CCSD(T)": 0.46}, {"member": "e⁻ + RhI(CO)3 → Rh(CO)3⁻ + I", "ωB97M-V": 0.52, "PBE0-D3(BJ)": 0.41, "r²SCAN-D4": 0.18, "B2GP-PLYP-D3(BJ)": 0.05, "CCSD(T)": 0.37}], "agreement": {"margin": 0.05, "all methods": {"on_each_member's_sign": {"agree": 2, "disagree": 0, "too_close_to_tell": 1}, "on_each_pair's_order": {"agree": 3, "disagree": 0}}, "PBE0-D3(BJ) against ωB97M-V": {"on_each_member's_sign": {"agree": 3, "disagree": 0}, "on_each_pair's_order": {"agree": 3, "disagree": 0}, "mean_difference": -0.0567, "mean_absolute_difference_as_percent_of_the_mean_size": 6.4, "mean_absolute_difference_in_changes_between_members_as_percent_of_their_mean_size": 9.8}, "r²SCAN-D4 against ωB97M-V": {"on_each_member's_sign": {"agree": 3, "disagree": 0}, "on_each_pair's_order": {"agree": 3, "disagree": 0}, "mean_difference": -0.2, "mean_absolute_difference_as_percent_of_the_mean_size": 20.1, "mean_absolute_difference_in_changes_between_members_as_percent_of_their_mean_size": 22.1}, "B2GP-PLYP-D3(BJ) against ωB97M-V": {"on_each_member's_sign": {"agree": 2, "disagree": 0, "too_close_to_tell": 1}, "on_each_pair's_order": {"agree": 3, "disagree": 0}, "mean_difference": -0.37, "mean_absolute_difference_as_percent_of_the_mean_size": 37.2, "mean_absolute_difference_in_changes_between_members_as_percent_of_their_mean_size": 41.0}, "CCSD(T) against ωB97M-V": {"on_each_member's_sign": {"agree": 3, "disagree": 0}, "on_each_pair's_order": {"agree": 3, "disagree": 0}, "mean_difference": -0.237, "mean_absolute_difference_as_percent_of_the_mean_size": 23.8, "mean_absolute_difference_in_changes_between_members_as_percent_of_their_mean_size": 12.3}}}]}